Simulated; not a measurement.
{"formula": "LaMg2NbN4", "space_group": "Pmn2_1", "property": "point defect", "of": {"defect": "Ti on Nb's site"}, "method": {"name": "r²SCAN supercell at one k-point, searched from several starting structures in PBEsol, relaxed in VASP, given its energies by single points in our DFT code, corrected for its size, and set against HSE06's band edges", "program": "VASP 6.6.1 for the supercells' structures, with our DFT code for their energies, our DFT code for the band edges and the permittivity, and pydefect 0.10.1 for the correction", "known_error": "Twenty-four acceptors' levels were 0.26 eV from measured ones on average, and mostly too deep; formation energies were 0.5 eV off for Schottky and Frenkel pairs, nearly all in halides, and a like calculation of neutral oxygen vacancies was 0.8 eV off. All those tests but the oxygen vacancies' had VASP's energies for the supercells, and not our DFT code's. The cells weren't relaxed again in our DFT code, which would usually change the energies only slightly. A capture's relaxation and emission peak are more sensitive to that."}, "notes": ["Charges from +3 to −1 were calculated, in a supercell of 64 atoms whose images lie 10.9 Å apart. There, at one mean-value k-point, away from Γ, VASP relaxed 19 defect structures with PBEsol, and then, with r²SCAN, the best at each charge that the defect held. A relaxation stops, often at its first step in the second functional, once it is predicted to gain under 4 meV more in the first or 8 meV in the second, and that gain is counted. One that runs out of steps may have up to 50 meV left. The size correction (after Kumagai and Oba) uses a static permittivity of 11.6 to 15.5 by axis.", "The remaining notes are on the crystal's structure and ground state.", "The gap in r²SCAN is typically 20 to 30% too narrow, by our tests."], "caution": "Some of these results are doubtful; see the notes after them.", "values": {"host_band_gap_eV": 3.5, "stable_charges": null, "transition_levels": [{"charges": "+3/+2", "above_valence_band_eV": null, "below_conduction_band_eV": null}, {"charges": "+2/+1", "above_valence_band_eV": null, "below_conduction_band_eV": null}, {"charges": "+1/0", "above_valence_band_eV": null, "below_conduction_band_eV": null}, {"charges": "0/-1", "above_valence_band_eV": null, "below_conduction_band_eV": null}], "formation_energy_with_fermi_level_at_valence_band_top_eV": {"+3": null, "+2": null, "+1": null, "0": 1.83, "-1": 2.7}, "formation_energy_with_fermi_level_in_mid_gap_eV": 0.95, "growth_for_these_energies": {"favours_the_defect": "most", "chemical_potentials_from_elements_at_0_K_eV": {"Ti": -3.35, "Nb": -2.66}, "in_equilibrium_with": ["the phases into which the crystal would decompose, in its place", "N₂ gas at 1000 K and 1 bar", "solid Mg₂NbN₃ from the Materials Project", "solid Mg₃N₂ from the Materials Project", "solid MgTiN₂ from the Materials Project"]}, "unpaired_electrons": {"+3": null, "+2": null, "+1": null, "0": 1, "-1": 0}, "capture_of_a_carrier": {"charge_before": 0, "captures": "electron", "zero_phonon_line_eV": 2.63, "relaxation_energy_eV": 0.37, "mean_phonon_energy_meV": 59, "huang_rhys_factor": null, "classical_barrier_to_nonradiative_capture_eV": null, "emission_peak_if_radiative_eV": 2.27, "emission_width_at_300_K_eV": 0.38}}, "structure": {"cell": {"a": 7.4, "b": 5.938, "c": 5.465}, "sites": [["La", "2a", 0, 0.1776, 0], ["Mg", "4b", 0.2493, 0.3316, 0.4846], ["Nb", "2a", 0, 0.8056, 0.4797], ["N", "2a", 0, 0.1352, 0.5322], ["N", "2a", 0, 0.786, 0.1245], ["N", "4b", 0.2162, 0.6608, 0.6055]], "relaxed_in": "r²SCAN", "starting_structure": "a calculated one from the Alexandria database"}, "ground_state": {"method": "r²SCAN", "program": "our DFT code", "energy_above_hull_meV_per_atom": 10, "magnetic_order": "none"}, "notes_on_the_results": {"notes": ["Aligned by the mean electrostatic potential, HSE06's valence-band top lies 0.52 eV below r²SCAN's, and its conduction-band bottom 0.13 eV above r²SCAN's, whose gap is 2.85 eV with the supercell's settings. Unless it is said below, a deep level stays put while those edges move, so its depth changes by that edge's shift.", "The formation energies and levels are from single points in our DFT code with r²SCAN, at the same k-point, on the structures that VASP relaxed: the perfect cell's and the defect's at charges of +3, +2, +1, 0 and −1, and also as the trapped hole distorts it. The elements' energies are our DFT code's too, as the chemical potentials are. The structures, the spins, the orbitals that decide which states count and the relaxation that follows a capture are VASP's. So are r²SCAN's own gap and band edges above.", "At a charge of −1, it has 4 N at 1.93 to 1.97 Å, where Nb had 4 N at 1.94 to 1.98 Å. At a charge of 0, with one unpaired electron and 53% of the atoms' spin on two N, it has 4 N at 1.90 to 1.94 Å, where Nb had 4 N at 1.94 to 1.98 Å. At a charge of +2, with one unpaired electron and 75% of the atoms' spin on two N, it has 4 N at 1.83 to 2.04 Å, where Nb had 4 N at 1.94 to 1.98 Å, and lies 0.9 Å off the site, and one N atom has moved 1.7 Å off its site, and two N have formed a bond of 1.41 Å. At a charge of +3, it has 4 N at 1.83 to 2.07 Å, where Nb had 4 N at 1.94 to 1.98 Å, and lies 0.8 Å off the site, and one N atom has moved 1.3 Å off its site, and two N have formed a bond of 1.26 Å.", "These energies put the crystal 10 meV per atom above its competing phases of other formulas, which is within the functional's error, so it is taken as level with them, which narrows the chemical potentials' range or fixes them.", "At a charge of 0 the defect can capture an electron from the conduction-band bottom, which frees 2.63 eV. The atoms then move, by 1.6 amu^½ Å in mass-weighted distance, and give 0.37 eV to phonons, so the emission peaks at 2.27 eV. Of that relaxation, 0.18 eV is the correction for the cell's size, mostly for the ions' polarisation beyond it. The motion and its forces are only those within the cell. By the forces that set off that motion, the phonons' mean energy is 59 meV. That makes the band 0.35 eV wide at half its height in the cold, and 0.38 eV at 300 K. The classical barrier to capture and the Huang–Rhys factor are too sensitive to the small forces that were left on the initial structure to be given. Any error in HSE06's gap passes into these energies. Stiff modes rule the phonons' mean energy, so a Huang–Rhys factor made from it would be a lower bound. This isn't the light of a transition within Ti's own d or f shells, which wasn't calculated. In our tests in GaN, this method's emission peaks were 0.15 to 0.9 eV too low.", "Where Ti has a partly filled d or f shell, its levels are less sure, since r²SCAN misplaces such a shell. At a charge of +1 a state with two unpaired electrons lay lowest in PBEsol, but had some of its charge in a band. So the one that was kept, with no unpaired electrons, may be an excited state, and that charge more stable than it seems. Much of the conduction-band bottom lies on La, whose 4f levels r²SCAN misplaces, so the defect's levels are less sure than usual.", "The closed shell at a charge of +1 came out unstable beside a stable open one, from whose structure it wasn't started. So a lower form or spin of it may have been missed, and its energy and levels aren't settled.", "These numbers aren't settled, and are only for information. With the Fermi level at the valence-band top, the formation energy came out at 2.05 eV at a charge of +1.", "N₂ is taken as no richer than at 1000 K and 1 bar, and all else is at 0 K. With the Fermi level less than 0.80 eV below the conduction-band bottom its energy is below zero, so it would form until it had pushed the Fermi level back.", "Its structure at a charge of +1 isn't described here, and may differ by bonds that are broken or made. Each charge's spin was chosen at a k-point that splits degenerate levels, and in PBEsol unless another came close there, so a higher one may be the true one. This Ti has no valence electron left to give once the defect's charge is −1, so at +3 the further holes are on the host's atoms. Only the nearest neighbours are listed, so longer bonds may be left out. HSE06 often makes so wide a gap too narrow, by a few tenths of an eV or, in the widest, by over 2 eV, so levels may lie further from one edge or both than is given, and one just inside the true gap may be missed. The edges' error also passes into the formation energies of charged states, and of those with a shallow or localised carrier.", "With two or more holes, this defect may have a lower structure than the search found, since the atoms around it can then bond or move in more ways than were tried. So the values that this is likeliest to change aren't given, and the others are for the structures that were found."]}, "run_times": {"this_property": ["Our DFT code, r²SCAN single point (16 atoms, 36 k-points): 10 s on 4 vCPUs (AMD EPYC).", "Our DFT code, HSE06 single point with band energies (16 atoms, 54 k-points, bands at 2 k-points): 1.7 min on 16 vCPUs (Intel Xeon).", "Our DFT code, r²SCAN single point with band energies (16 atoms, 72 k-points, bands at 4 k-points): 28 s on 4 vCPUs (Intel Xeon).", "Our DFT code, r²SCAN DFPT Γ-point phonons, permittivity and Born charges with their ground state (16 atoms, 36 k-points, further k-points of its own for the field's response): 41 s on 16 vCPUs (Intel Xeon).", "pydefect, finite-size charge corrections, 30 runs: 2 to 4 s each on 4 vCPUs, summing to 78 s.", "Our DFT code, r²SCAN single point, 7 runs (64 atoms, 1 k-point): from 15 s (charged cell) to 32 s (spin-polarised) on 4 vCPUs (Intel Xeon), summing to 2.8 min.", "Our DFT code, r²SCAN single point with band energies (16 atoms, 72 k-points, bands at 14 k-points): 14 s on 4 vCPUs (Intel Xeon).", "Its runs, timed or not, include those on the perfect crystal, and any on an element, but not those behind its hull of competing phases."]}}